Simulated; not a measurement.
{"formula": "C6H16Cl2N2O3", "space_group": "P2_1", "property": "infrared spectrum", "method": {"name": "r²SCAN+rVV10, from the harmonic vibrations at Γ and the Born charges, with the response to a field in r²SCAN", "program": "dft", "known_error": "In our tests of r²SCAN on 200 measured infrared and Raman lines of 41 crystals, half of the frequencies were within 1.6% and nine in ten within 7%, soft ones worst, but no intensity was compared with a measurement."}, "notes": ["By symmetry, the optical modes are 86A + 85B, seen in both Raman and infrared spectra.", "The lines are at their harmonic, transverse frequencies. Stability away from Γ wasn't calculated. Only some are described one by one, mostly the strongest. Intensities are areas, averaged over directions and for a mole of the formula as it's written. A relative one has the largest as 100. Brackets give the direction of the field that is absorbed. Only the main shares of the kinetic energy are given. A line with no motion named may still stretch bonds.", "Harmonic stretches of bonds to H lie several per cent above the real ones.", "The remaining notes are on the crystal's structure and ground state.", "In a crystal of molecules, the gap in r²SCAN+rVV10 was typically 35 to 45% narrower than by G₀W₀ in our tests."], "values": {"infrared_active_lines": 171, "strongest_line_cm-1": 3022, "its_intensity_km_per_mol": 2458, "total_intensity_km_per_mol": 17052, "highest_polar_longitudinal_frequency_cm-1": 3397, "lines": [{"frequency_cm-1": 60, "symmetry": "A (∥ b)", "relative_intensity": 0, "raman_active": true, "kinetic_energy": "Cl 39%, O 24%, C 23%"}, {"frequency_cm-1": 2983, "symmetry": "A (∥ b)", "relative_intensity": 59, "raman_active": true, "kinetic_energy": "H 92%", "motion": "stretches N–H"}, {"frequency_cm-1": 3022, "symmetry": "B (⊥ b)", "relative_intensity": 100, "raman_active": true, "kinetic_energy": "H 92%", "motion": "stretches N–H"}, {"frequency_cm-1": 3023, "symmetry": "B (⊥ b)", "relative_intensity": 69, "raman_active": true, "kinetic_energy": "H 93%", "motion": "stretches N–H"}, {"frequency_cm-1": 3106, "symmetry": "B (⊥ b)", "relative_intensity": 35, "raman_active": true, "kinetic_energy": "H 92%", "motion": "stretches N–H antisymmetrically"}, {"frequency_cm-1": 3122, "symmetry": "B (⊥ b)", "relative_intensity": 33, "raman_active": true, "kinetic_energy": "H 94%", "motion": "stretches N–H"}, {"frequency_cm-1": 3298, "symmetry": "B (⊥ b)", "relative_intensity": 46, "raman_active": true, "kinetic_energy": "H 94%", "motion": "stretches O–H"}, {"frequency_cm-1": 3328, "symmetry": "A (∥ b)", "relative_intensity": 21, "raman_active": true, "kinetic_energy": "H 94%", "motion": "stretches O–H"}, {"frequency_cm-1": 3331, "symmetry": "B (⊥ b)", "relative_intensity": 37, "raman_active": true, "kinetic_energy": "H 94%", "motion": "stretches O–H"}, {"frequency_cm-1": 3371, "symmetry": "B (⊥ b)", "relative_intensity": 63, "raman_active": true, "kinetic_energy": "H 94%", "motion": "stretches O–H"}], "all_absorbing_lines_cm-1": [60, 64, 67, 77, 80, 89, 99, 103, 104, 110, 110, 114, 121, 129, 131, 139, 149, 156, 161, 167, 173, 176, 182, 203, 209, 211, 229, 233, 244, 255, 262, 279, 282, 293, 298, 316, 320, 351, 362, 405, 411, 420, 424, 443, 444, 483, 484, 560, 566, 569, 577, 598, 609, 661, 663, 696, 701, 724, 729, 750, 759, 869, 870, 874, 876, 898, 900, 920, 925, 965, 971, 987, 998, 1007, 1007, 1022, 1023, 1033, 1044, 1056, 1058, 1072, 1073, 1078, 1083, 1120, 1124, 1128, 1130, 1169, 1182, 1192, 1202, 1225, 1227, 1241, 1253, 1271, 1274, 1276, 1281, 1308, 1308, 1317, 1317, 1320, 1329, 1335, 1343, 1354, 1355, 1357, 1358, 1389, 1393, 1397, 1398, 1421, 1425, 1436, 1438, 1439, 1444, 1453, 1455, 1474, 1479, 1480, 1480, 1489, 1490, 1560, 1564, 1633, 1634, 1639, 1640, 1650, 1652, 2983, 2990, 2991, 3003, 3018, 3022, 3022, 3023, 3045, 3046, 3053, 3053, 3072, 3073, 3080, 3080, 3089, 3089, 3091, 3092, 3101, 3106, 3113, 3122, 3153, 3153, 3291, 3298, 3328, 3331, 3367, 3371], "their_relative_intensities": [0, 0, 0, 0, 0, 0, 0, 1, 1, 0, 0, 0, 1, 1, 0, 1, 0, 0, 0, 1, 0, 1, 0, 3, 0, 4, 0, 3, 1, 1, 1, 0, 1, 1, 2, 2, 3, 0, 0, 0, 0, 0, 1, 0, 0, 1, 2, 3, 2, 0, 4, 0, 0, 6, 1, 0, 0, 2, 1, 0, 1, 0, 0, 0, 0, 0, 0, 0, 2, 0, 0, 0, 0, 0, 1, 0, 2, 1, 1, 2, 7, 0, 2, 0, 1, 8, 1, 1, 2, 1, 1, 0, 0, 0, 1, 0, 0, 0, 0, 0, 0, 0, 0, 1, 0, 0, 0, 0, 0, 0, 2, 1, 0, 0, 0, 2, 0, 0, 0, 3, 2, 2, 0, 0, 0, 0, 0, 0, 0, 2, 0, 2, 3, 0, 6, 1, 0, 3, 1, 59, 4, 2, 15, 4, 100, 10, 69, 0, 7, 1, 1, 0, 2, 0, 1, 0, 0, 0, 0, 16, 35, 12, 33, 0, 0, 19, 46, 21, 37, 7, 63]}, "structure": {"cell": {"a": 7.553, "b": 9.053, "c": 7.795, "beta": 112.93}, "sites": [["C", "2a", 0.0434, 0, 0.4243], ["C", "2a", 0.0734, 0.1379, 0.3237], ["C", "2a", 0.1534, 0.0363, 0.6315], ["C", "2a", 0.3296, 0.1164, 0.6291], ["C", "2a", 0.3989, 0.7983, 0.2063], ["C", "2a", 0.4429, 0.2009, 0.8069], ["H", "2a", 0.0184, 0.5821, 0.2423], ["H", "2a", 0.0516, 0.7102, 0.7193], ["H", "2a", 0.1059, 0.1132, 0.2027], ["H", "2a", 0.1042, 0.9015, 0.3876], ["H", "2a", 0.1915, 0.9364, 0.7163], ["H", "2a", 0.1699, 0.8885, 0.0088], ["H", "2a", 0.2152, 0.5568, 0.5949], ["H", "2a", 0.1972, 0.3152, 0.5089], ["H", "2a", 0.2969, 0.7321, 0.242], ["H", "2a", 0.3419, 0.2437, 0.4084], ["H", "2a", 0.343, 0.2674, 0.8452], ["H", "2a", 0.3532, 0.5372, 0.0531], ["H", "2a", 0.4226, 0.039, 0.5953], ["H", "2a", 0.4221, 0.6467, 0.9128], ["H", "2a", 0.4341, 0.0134, 0.9676], ["H", "2a", 0.4624, 0.8812, 0.3159], ["O", "2a", 0.0476, 0.1375, 0.6916], ["O", "2a", 0.1526, 0.4683, 0.6194], ["O", "2a", 0.3052, 0.8679, 0.0304], ["N", "2a", 0.2415, 0.218, 0.4652], ["N", "2a", 0.4689, 0.5918, 0.0399], ["Cl", "2a", 0.1204, 0.4382, 0.0947], ["Cl", "2a", 0.4195, 0.7252, 0.6548]], "relaxed_in": "r²SCAN+rVV10", "starting_structure": "a measured one from the Crystallography Open Database"}, "ground_state": {"method": "r²SCAN+rVV10", "program": "dft", "energy_above_hull_meV_per_atom": 155, "magnetic_order": "none"}, "notes_on_the_results": {"notes": ["The Born charges, as means over directions and each element's atoms, are 0.41 for C, 0.32 for H, −1.17 for O, −0.82 for N and −1.23 for Cl.", "The remaining notes are on the crystal's structure and ground state.", "Another structure of this formula, a measured one (COD 2022065) in space group P2_1 too, made of separate Cl and C₆H₁₆O₃N₂ groups whose atoms are bonded differently, lies 34 meV per atom below the crystal."]}, "run_times": {"this_property": ["r²SCAN+rVV10 finite-difference Γ-point phonons with their ground state (58 atoms, 20 k-points): 73 min on 16 vCPUs (AMD EPYC).", "r²SCAN DFPT permittivity and Born charges with their ground state (58 atoms, 20 k-points): 3.0 min on 16 vCPUs (Intel Xeon).", "Together these used 20 vCPU-hours."]}}